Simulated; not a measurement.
{"material": "Fm-3m Rh₂P(111) on P2₁/m TaSe₃(001)", "family": "joints between two conductors", "design": {"substrate": "TaSe3", "film": "Rh2P", "fit": 1}, "method": "One abrupt interface between two stoichiometric slabs in vacuum, at 0 K, with the film strained to the substrate. Indices are on the axes of each space group's standard setting. Each crystal was relaxed beforehand in r²SCAN+rVV10 in VASP. The learned potential PET-MAD ranked its faces and endings, and with D3 chose the arrangement, and but for magnetic metals and some other magnets set the film's thinning and inner displacements and each slab's far face, which DFT holds as they are. r²SCAN+rVV10 in our DFT code (PAW, 480 eV, dipole correction) relaxed up to 6 Å on each side of the interface, and the same atoms of each slab alone, for up to three pairs of endings. The values are those of the pair with the highest work of separation less the cost of its two cuts, which is the potential's less what the bare slabs gain in DFT.", "check_against_measurements": {"summary": "The works were compared with published values for 30 pairs. The 6 pairs of solid elements, whose values rest on estimated surface energies, were 0.27 J/m² off (root mean square), but the 24 of a metal on a carbide, nitride or boride, mostly measured as liquid drops and then raised by 28% (the median by which the solid metals' calculated surface energies exceed their liquids' measured surface tensions), were 1.3 J/m² too high on average, and their differences hardly beat predicting none (1.15 against 1.26 J/m²). The work functions of 41 faces, nearly all of elements, were 0.31 eV off, and 0.11 eV too low on average. Works between other compounds, and the distance, are unchecked. About a fifth of the library was added after this comparison: most of its magnets, ordered alloys and semimetals, every crystal of over 24 atoms, and those with Pr, Nd or a noble gas.", "properties": {"work of separation": {"bar": "missed, with an error in a change of 1.18 J/m², against a bar of 0.45 and 1.44 for predicting no change", "least_change_taken_as_resolved": "1.45 J/m²"}, "contact potential": {"bar": "missed, with an error in a change of 0.41 eV, against a bar of 0.30 and 0.82 for predicting no change", "least_change_taken_as_resolved": "0.45 eV"}}}, "warnings": ["Nothing tests how far the two crystals would react in time, or whether this interface could be grown. Other faces, endings or oxygen contents can give very different values."], "substrate": {"formula": "TaSe3", "space_group": "P2_1/m", "lattice_lengths_A": [9.876, 3.516, 10.539], "face": "(001)", "cells_in_the_ending": 1, "outer_planes_before_relaxing": "Se, Se₂ at 0.6 Å, Ta at 1.1 Å, Ta at 2.5 Å", "on_the_relaxed_bare_face": "each element's outermost atom lies at a depth of 0.0 Å for Se and 1.4 Å for Ta", "bare_work_function_eV": 5.6}, "film": {"formula": "Rh2P", "space_group": "Fm-3m", "lattice_lengths_A": [5.498, 5.498, 5.498], "face": "(111)", "cells_in_the_ending": 1, "outer_planes_before_relaxing": "Rh, P at 0.8 Å, Rh at 1.6 Å", "on_the_relaxed_bare_face": "each element's outermost atom lies at a depth of 0.0 Å for Rh and 0.6 Å for P", "note": "The lattice lengths are the unstrained crystal's, and the bare levels the strained film's.", "bare_work_function_eV": 4.76}, "fit": "5 cells of Rh₂P(111) on 2 of TaSe₃(001), with [1-21] along [010], in 69.4 Å² and 124 atoms; the film is strained by +4.4% and +1.6% in the plane and −3.2% along its normal", "values": {"work_of_separation_J_per_m2": 1.28, "shortest_distance_across_A": 2.46, "contact_potential_eV": -0.84}, "standard_errors": {}, "definitions": {"work_of_separation_J_per_m2": "The energy to part the interface into two relaxed slabs, with the film still strained.", "shortest_distance_across_A": "The shortest distance between an atom of the substrate and one of the film.", "contact_potential_eV": "The film's work function less the substrate's, on the bare faces that join."}, "search": ["the learned potential PET-MAD, with D3's dispersion, relaxed 32 placings, and has a work of separation of 1.46 J/m² for this one", "TaSe₃ ends, before relaxing and in one cell of its face, in Se, Se₂ at 0.6 Å, Ta at 1.1 Å, Ta at 2.5 Å", "Rh₂P ends, before relaxing and in one cell of its face, in Rh, P at 0.8 Å, Rh at 1.6 Å"], "other_endings": [], "bonding": "shortest distance across 2.46 Å (Rh–Se, the film's atom first); contacts within 1.17 times their covalent radii and 0.7 Å of both atoms' shortest: Rh–Se 13.0 per nm² at 2.46–3.05 Å, Rh–Ta 2.9 per nm² at 2.86–2.96 Å", "structure": {"cell_A": [[-7.032, 0.0, 0.0], [-3.516, -9.876, 0.0], [0.0, 0.0, 44.8]], "symbols": "Se Se Se Ta Ta Se Se Se Se Se Se Ta Ta Se Se Se Se Se Se Ta Ta Se Se Se Se Se Se Ta Ta Se Se Se Se Se Se Ta Ta Se Se Se Se Se Se Ta Ta Se Se Se Se Se Se Ta Ta Se Se Se Se Se Se Ta Ta Se Se Se Rh P Rh Rh P Rh Rh P Rh Rh P Rh Rh P Rh Rh P Rh Rh P Rh Rh P Rh Rh P Rh Rh P Rh Rh P Rh Rh P Rh Rh P Rh Rh P Rh Rh P Rh Rh P Rh Rh P Rh Rh P Rh Rh P Rh Rh P Rh", "substrate_atoms": 64, "positions_from_the_learned_potential_A": [[-4.4, -0.46, 6.93], [-4.4, -3.58, 7.62], [-6.16, -6.36, 7.87], [-6.16, -1.71, 8.33], [-4.4, -5.48, 9.61], [-4.4, -0.72, 10.01], [-6.15, -7.39, 10.16], [-6.15, -3.63, 10.32], [-4.39, -5.39, 12.36], [-4.39, -1.63, 12.46], [-6.15, -8.27, 12.73], [-6.15, -3.53, 13.06], [-4.39, -7.29, 14.44], [-4.39, -2.7, 14.8], [-6.15, -5.41, 15.05], [-6.15, -8.95, 15.53], [-4.39, -6.96, 17.25], [-4.39, -0.63, 17.72], [-6.15, -3.33, 17.97], [-6.15, -8.62, 18.33], [-4.39, -2.51, 19.72], [-4.39, -7.64, 20.04], [-6.15, -4.4, 20.32], [-6.15, -0.64, 20.42], [-4.39, -2.42, 22.45], [-4.4, -8.6, 22.55], [-6.11, -5.31, 22.69], [-6.15, -0.55, 23.22], [-4.38, -4.36, 24.38], [-4.43, -9.64, 25.03], [-6.11, -2.58, 25.2], [-6.13, -6.03, 25.46], [-0.88, -0.46, 6.93], [-7.92, -3.58, 7.62], [-2.64, -6.36, 7.87], [-2.64, -1.71, 8.33], [-7.91, -5.48, 9.61], [-0.88, -0.72, 10.01], [-2.63, -7.39, 10.16], [-2.64, -3.63, 10.32], [-7.91, -5.39, 12.36], [-0.88, -1.63, 12.46], [-9.67, -8.27, 12.73], [-2.64, -3.53, 13.06], [-7.91, -7.29, 14.44], [-7.91, -2.7, 14.8], [-2.64, -5.41, 15.05], [-9.67, -8.95, 15.53], [-7.91, -6.96, 17.25], [-0.88, -0.63, 17.72], [-2.64, -3.33, 17.97], [-9.67, -8.62, 18.33], [-7.91, -2.51, 19.72], [-7.91, -7.64, 20.04], [-2.64, -4.4, 20.32], [-2.64, -0.64, 20.42], [-0.89, -2.42, 22.5], [-7.93, -8.55, 22.54], [-2.65, -5.34, 22.69], [-2.66, -0.54, 23.21], [-7.9, -4.41, 24.38], [-7.94, -9.52, 24.96], [-2.63, -2.59, 25.24], [-2.6, -6.09, 25.44], [-9.37, -7.07, 37.87], [-7.02, -7.06, 37.22], [-8.18, -9.04, 36.44], [-6.98, -7.06, 34.89], [-8.15, -9.03, 34.14], [-9.31, -7.06, 33.4], [-8.1, -9.04, 31.83], [-9.28, -7.06, 31.1], [-6.91, -7.05, 30.36], [-9.25, -7.03, 28.8], [-6.91, -7.12, 28.1], [-8.05, -9.08, 27.37], [-5.86, -9.04, 37.87], [-3.51, -9.04, 37.22], [-1.15, -1.14, 36.44], [-3.47, -9.04, 34.89], [-1.11, -1.13, 34.14], [-5.79, -9.04, 33.4], [-1.08, -1.14, 31.83], [-5.74, -9.04, 31.1], [-3.37, -9.05, 30.34], [-5.67, -8.99, 28.79], [-3.34, -9.07, 28.03], [-1.06, -1.11, 27.25], [-2.34, -3.12, 37.87], [-7.02, -3.11, 37.22], [-8.18, -5.09, 36.44], [-6.98, -3.11, 34.89], [-8.15, -5.08, 34.14], [-2.28, -3.11, 33.4], [-8.11, -5.09, 31.84], [-2.25, -3.11, 31.1], [-6.95, -3.12, 30.37], [-2.21, -3.14, 28.75], [-6.97, -3.13, 28.07], [-7.94, -5.15, 27.15], [-5.86, -1.14, 37.87], [-3.51, -1.14, 37.22], [-4.67, -3.11, 36.44], [-3.47, -1.14, 34.89], [-4.63, -3.11, 34.14], [-5.79, -1.14, 33.4], [-4.6, -3.1, 31.83], [-5.76, -1.14, 31.09], [-3.39, -1.13, 30.32], [-5.73, -1.23, 28.76], [-3.35, -1.09, 28.04], [-4.39, -3.09, 27.06], [-5.86, -5.09, 37.87], [-3.51, -5.09, 37.22], [-4.67, -7.06, 36.44], [-3.47, -5.09, 34.89], [-4.63, -7.06, 34.14], [-5.79, -5.09, 33.4], [-4.59, -7.07, 31.83], [-5.76, -5.08, 31.1], [-3.43, -5.07, 30.37], [-5.74, -5.03, 28.77], [-3.44, -5.04, 28.1], [-4.5, -6.99, 27.26]], "relaxed_positions_A": [[-4.4, -0.46, 6.93], [-4.4, -3.58, 7.62], [-6.16, -6.36, 7.87], [-6.16, -1.71, 8.33], [-4.4, -5.48, 9.61], [-4.4, -0.72, 10.01], [-6.15, -7.39, 10.16], [-6.15, -3.63, 10.32], [-4.39, -5.39, 12.36], [-4.39, -1.63, 12.46], [-6.15, -8.27, 12.73], [-6.15, -3.53, 13.06], [-4.39, -7.29, 14.44], [-4.39, -2.7, 14.8], [-6.15, -5.41, 15.05], [-6.15, -8.95, 15.53], [-4.39, -6.96, 17.25], [-4.39, -0.63, 17.72], [-6.15, -3.33, 17.97], [-6.15, -8.62, 18.33], [-4.39, -2.51, 19.72], [-4.39, -7.64, 20.04], [-6.15, -4.4, 20.32], [-6.15, -0.64, 20.42], [-4.39, -2.38, 22.46], [-4.4, -8.56, 22.55], [-6.12, -5.33, 22.71], [-6.15, -0.52, 23.22], [-4.36, -4.37, 24.38], [-4.42, -9.66, 25.05], [-6.07, -2.58, 25.17], [-6.12, -6.03, 25.48], [-0.88, -0.46, 6.93], [-7.92, -3.58, 7.62], [-2.64, -6.36, 7.87], [-2.64, -1.71, 8.33], [-7.91, -5.48, 9.61], [-0.88, -0.72, 10.01], [-2.63, -7.39, 10.16], [-2.64, -3.63, 10.32], [-7.91, -5.39, 12.36], [-0.88, -1.63, 12.46], [-9.67, -8.27, 12.73], [-2.64, -3.53, 13.06], [-7.91, -7.29, 14.44], [-7.91, -2.7, 14.8], [-2.64, -5.41, 15.05], [-9.67, -8.95, 15.53], [-7.91, -6.96, 17.25], [-0.88, -0.63, 17.72], [-2.64, -3.33, 17.97], [-9.67, -8.62, 18.33], [-7.91, -2.51, 19.72], [-7.91, -7.64, 20.04], [-2.64, -4.4, 20.32], [-2.64, -0.64, 20.42], [-0.88, -2.39, 22.52], [-7.92, -8.52, 22.53], [-2.63, -5.33, 22.7], [-2.66, -0.52, 23.22], [-7.88, -4.43, 24.41], [-7.93, -9.53, 24.98], [-2.63, -2.59, 25.2], [-2.51, -6.09, 25.45], [-9.38, -7.06, 37.9], [-7.03, -7.05, 37.26], [-8.19, -9.03, 36.47], [-6.99, -7.05, 34.93], [-8.16, -9.02, 34.18], [-9.32, -7.05, 33.43], [-8.1, -9.03, 31.88], [-9.28, -7.05, 31.13], [-6.92, -7.02, 30.4], [-9.27, -7.01, 28.83], [-6.91, -7.11, 28.14], [-8.06, -9.05, 27.4], [-5.87, -9.03, 37.9], [-3.51, -9.03, 37.26], [-1.16, -1.13, 36.47], [-3.47, -9.03, 34.93], [-1.12, -1.12, 34.18], [-5.8, -9.03, 33.43], [-1.08, -1.11, 31.88], [-5.75, -9.03, 31.14], [-3.37, -9.05, 30.37], [-5.69, -8.99, 28.85], [-3.34, -9.05, 28.07], [-1.05, -1.09, 27.33], [-2.35, -3.1, 37.9], [-7.03, -3.1, 37.26], [-8.19, -5.08, 36.47], [-6.99, -3.1, 34.93], [-8.16, -5.07, 34.18], [-2.28, -3.1, 33.43], [-8.13, -5.08, 31.89], [-2.25, -3.09, 31.13], [-6.96, -3.1, 30.41], [-2.22, -3.14, 28.8], [-7.0, -3.1, 28.12], [-7.92, -5.14, 27.18], [-5.87, -1.13, 37.9], [-3.51, -1.13, 37.26], [-4.67, -3.1, 36.47], [-3.47, -1.13, 34.93], [-4.64, -3.1, 34.18], [-5.8, -1.13, 33.43], [-4.61, -3.08, 31.88], [-5.75, -1.12, 31.11], [-3.4, -1.13, 30.36], [-5.71, -1.23, 28.79], [-3.34, -1.07, 28.07], [-4.35, -3.06, 27.04], [-5.87, -5.08, 37.9], [-3.51, -5.08, 37.26], [-4.67, -7.05, 36.47], [-3.47, -5.08, 34.93], [-4.64, -7.05, 34.18], [-5.8, -5.08, 33.43], [-4.59, -7.06, 31.88], [-5.76, -5.06, 31.13], [-3.43, -5.06, 30.41], [-5.73, -4.98, 28.81], [-3.45, -5.03, 28.12], [-4.56, -6.98, 27.32]], "largest_force_eV_per_A": 0.028}, "run_times": ["structure search with the learned potential PET-MAD and D3 (124 atoms): 185 s on 16 vCPUs (AMD EPYC).", "r²SCAN+rVV10 relaxation of a slab in our DFT code, 3 runs (60 to 124 atoms): 52 to 346 s each on 16 vCPUs (AMD EPYC).", "r²SCAN+rVV10 single point of a slab in our DFT code (124 atoms): 367 s on 60 vCPUs (Intel Xeon).", "r²SCAN+rVV10 single point of a slab in our DFT code, 2 runs (60 to 64 atoms): 60 to 78 s each on 16 vCPUs (AMD EPYC)."]}